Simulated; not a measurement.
{"formula": "Lu(SeO3)F", "space_group": "P2_1/m", "property": "point defect", "of": {"defect": "C on O's site", "site": ["O", "2e", 0.0809, 0.25, 0.4732]}, "method": {"name": "r²SCAN supercell at one k-point, searched from several starting structures in PBEsol, corrected for its size, and set against HSE06's band edges", "program": "VASP 6.6.1, with our DFT code for the band edges and the permittivity, and pydefect 0.10.1 for the correction", "known_error": "Twenty-four acceptors' levels were 0.26 eV from measured ones on average, and mostly too deep; formation energies were 0.5 eV off for Schottky and Frenkel pairs, nearly all in halides, and a like calculation of neutral oxygen vacancies was 0.8 eV off."}, "notes": ["Only the nearest neighbours are listed, so longer bonds may be left out.", "The remaining notes are on the crystal's structure and ground state.", "The gap in r²SCAN is typically 20 to 30% too narrow, by our tests."], "caution": "Some of these results are doubtful; see the notes after them.", "structure": {"cell": {"a": 4.304, "b": 6.89, "c": 6.485, "beta": 95.08}, "sites": [["Lu", "2e", 0.0382, 0.25, 0.129], ["Se", "2e", 0.8181, 0.25, 0.6472], ["O", "2e", 0.0809, 0.25, 0.4732], ["O", "4f", 0.0499, 0.5725, 0.1796], ["F", "2e", 0.5372, 0.25, 0.1368]], "relaxed_in": "r²SCAN", "starting_structure": "a calculated one from the Materials Project"}, "values": {"stable_charges": null, "transition_levels": null, "formation_energy_with_fermi_level_at_valence_band_top_eV": null, "formation_energy_with_fermi_level_in_mid_gap_eV": null}, "ground_state": {"method": "r²SCAN", "program": "our DFT code", "energy_above_hull_meV_per_atom": 2, "magnetic_order": "none"}, "notes_on_the_results": {"notes": ["Charges from +4 to −2 were calculated, in a supercell of 48 atoms whose images lie 9.5 Å apart. There, at one mean-value k-point, away from Γ, VASP relaxed 22 defect structures with PBEsol, and then, with r²SCAN, the best at each charge that the defect held. A relaxation stops, often at its first step in the second functional, once it is predicted to gain under 4 meV more in the first or 8 meV in the second, and that gain is counted. One that runs out of steps may have up to 50 meV left. The size correction (after Kumagai and Oba) uses a static permittivity of 4.9 to 10.1 by axis. Of two sites it is on the one that is lowest at a charge of −2, by 1.60 eV in PBEsol. Its other charges were started only there, and on another site its levels may differ.", "The band edges are HSE06's, by our DFT code, 5.4 eV apart. Aligned by the mean electrostatic potential, HSE06's valence-band top lies 0.61 eV below r²SCAN's, and its conduction-band bottom 0.48 eV above r²SCAN's, whose gap is 4.32 eV with the supercell's settings. Unless it is said below, a deep level stays put while those edges move, so its depth changes by that edge's shift.", "The defect's levels aren't settled, since at a charge of +4 the whole cell rearranged. Started from the same rearrangement, the perfect supercell gains nothing that matters in PBEsol, so the rearrangement is the defect's own, and reaches too far for this cell.", "The study goes on without counting those runs of the defect, so none of the numbers below is settled. That leaves no calculated state at a charge of +4, though one there may be stable. It may lie far lower, so any formation energy below may be far too high, and any charge beyond those that were calculated is a guess. As the Fermi level rises through the gap, the defect's charge goes from +1 to 0, then −2. (+1/0) lies 1.17 eV above the valence-band top and 4.24 eV below the conduction-band bottom. (0/−2) isn't settled: at a charge of −1, the search for a trapped hole found only one that has at most a quarter of its orbital on any one atom, and whose depth this method can't give. Such a carrier can still be a small polaron that one atom shares with its neighbours. By r²SCAN or r²SCAN+rVV10, with the self-interaction taken out, most that we examined had over two thirds of their orbital on seven atoms. Whatever that state's energy, the charges 0 and −2 cross 3.35 eV above the valence-band top and 2.07 eV below the conduction-band bottom. The charge of 0 may not be stable at all, since the state at a charge of −1 may lie lower.", "At a charge of −2, it has 2 Se at 1.77 to 1.96 Å and 1 Lu at 2.48 Å, where O had 1 Se at 1.67 Å and 1 Lu at 2.22 Å, and lies 0.9 Å off the site, and 2 O atoms have moved 0.6 to 0.7 Å towards the defect's site. At a charge of 0, it has 2 Se at 1.82 Å and 1 Lu at 2.63 Å, where O had 1 Se at 1.67 Å and 1 Lu at 2.22 Å, and lies 1.1 Å off the site, and one Se atom has moved 0.7 Å towards the defect's site. At a charge of +1, with one unpaired electron and 70% of the atoms' spin on one C, it has 2 Se at 1.94 Å and 1 Lu at 2.65 Å, where O had 1 Se at 1.67 Å and 1 Lu at 2.22 Å, and lies 1.0 Å off the site.", "Formation energy, not settled: 6.90 eV with the Fermi level in mid-gap (5.73 eV at the valence-band top and 2.77 eV at the conduction-band bottom), under the conditions of growth that favour the defect most, with chemical potentials, counted from the elements at 0 K, of −1.69 eV for C and −1.36 eV for O, in equilibrium with elemental Se, solid LuF₃ (structure by analogy), solid Lu₃(SeO₃)₄F, solid Lu₂(CO₃)₃ (structure by analogy) and solid Lu₃O₂F₅ from the Materials Project. These energies put the crystal 2 meV per atom above its competing phases of other formulas, which is within the functional's error, so it is taken as level with them, which narrows the chemical potentials' range or fixes them.", "At a charge of +1 the defect can capture an electron from the conduction-band bottom, which frees 4.24 eV. Its luminescence isn't settled, since its levels aren't, so these numbers are only for information. The atoms then move, by 2.5 amu^½ Å in mass-weighted distance, and give 1.12 eV to phonons, so the emission peaks at 3.12 eV. Of that relaxation, 0.44 eV is the correction for the cell's size, mostly for the ions' polarisation beyond it. The motion and its forces are only those within the cell. By the forces that set off that motion, the phonons' mean energy is 56 meV, and so the Huang–Rhys factor is 20. That makes the band 0.59 eV wide at half its height in the cold, and 0.66 eV at 300 K. The two states' parabolas cross 2.2 eV up, which is the classical barrier to capture without light. Any error in HSE06's gap passes into these energies.", "At a charge of +4 at least one starting structure didn't settle, or rearranged the whole cell, and is left out.", "These further numbers aren't settled. A state at a charge of +4 isn't counted, since the whole cell rearranged. A state at a charge of −1 isn't counted, since a carrier might trap itself more deeply. If they are counted, then by r²SCAN's own states, at +4, +3, +2, +1, 0, −1 and −2, (+4/0) lies 1.29 eV above the valence-band top, and the metastable (−1/−2) lies 2.42 eV below the conduction-band bottom. At a charge of −1 the search for a trapped hole found one that is bound by 3.29 eV, but only 24% of it lies on its leading atom. The distortion that traps the hole costs 1.74 eV, so that its light would peak at 0.38 eV.", "Another form of this crystal is 1 meV per atom lower, so this one may be unstable to a distortion that this supercell can't hold."]}, "run_times": {"this_property": ["Our DFT code, r²SCAN single point (12 atoms, 48 k-points): 7 s on 4 vCPUs (AMD EPYC).", "Our DFT code, HSE06 single point with band energies (12 atoms, 36 k-points, bands at 2 k-points): 46 s on 16 vCPUs (Intel Xeon).", "Our DFT code, r²SCAN single point with band energies (12 atoms, 112 k-points, bands at 4 k-points): 7 s on 4 vCPUs (AMD EPYC).", "Our DFT code, r²SCAN DFPT Γ-point phonons, permittivity and Born charges with their ground state (12 atoms, 48 k-points, further k-points of its own for the field's response): 30 s on 16 vCPUs (AMD EPYC).", "pydefect, finite-size charge corrections, 31 runs: 2 to 3 s each on 4 vCPUs, summing to 75 s.", "Its runs, timed or not, include those on the perfect crystal, and any on an element, but not those behind its hull of competing phases."]}}